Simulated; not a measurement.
{"film": "amorphous In–Ga oxide (In:Ga = 1:5)", "defect": "one added H", "method": "Plane-wave PAW DFT in VASP 6.6.1, with the potentials In_d, Ga_d_GW, Zn, O and H, at 450 eV, in a periodic amorphous cell of about 72 metal atoms, made self-consistent at the one k-point (¼, ¼, ¼). Each run begins with a rough one in PBEsol, which in a charged cell gives a BRMIX warning, as it starts from neutral atoms. Every run is a single point at a structure that r²SCAN relaxed in our DFT code, in a cell that a learned potential had quenched. A defect's structure is a minimum from a search about one site. It needn't be the lowest there, nor its charge the stable one. The cell has one defect for about 100 O, and a uniform background cancels any charge. Its O are matched to the perfect film's by the least movement, which also names any vacant site, and a distance from the defect is from the nearest of that site and its H. r²SCAN and LAK are meta-GGAs, and HSE06 is a screened hybrid. A quadrupole coupling, as NMR sees it, is C_Q = eQV_zz/h, where V_zz is the largest principal value in size of the electric field gradient at the nucleus, with the atoms at rest and no spin. η is that tensor's asymmetry, from 0 to 1, and near 1 the sign of C_Q means little. Q is 2.85783 for ²H, −25.58 for ¹⁷O, 772 for ¹¹⁵In, 107 for ⁷¹Ga and 122 for ⁶⁷Zn, in mb (Pyykkö, Mol. Phys. 116, 1328, 2018), the last good to 8%. The cores are frozen, so their polarisation is left out. The atoms described are any H, any hydroxyl's O, the nearest metal to any H on metal and, where electrons are trapped, the nearby metal or pair of metals whose spheres gain most s electrons in r²SCAN. Beside an H, those must also match the metals that hold the electrons in our DFT code. If that leaves no O or no metal, the most changed one is added, which is that within 4 Å whose 1s level the defect moves most, up or down. In, Ga and Zn count as bonded to O within 2.65, 2.35 and 2.5 Å, and to H within 2.45, 2.2 and 2.25, and H to O within 1.3.", "film's_making": "The film is modelled by 8 cubic, periodic and stoichiometric cells of 180 atoms, with no surface and no hydrogen of their own. A learned potential cooled each from a melt, at 10 K/ps from 1,900 to 700 K, at no pressure. r²SCAN relaxed the cells to zero pressure, though a cube keeps a shear stress of about 1 GPa, and aged them: it put a vacancy (neutral, and +2) or a proton at each O, or a hydride beside each metal atom, relaxed, undid that and relaxed again, and kept any form that was over 0.04 eV lower with no O–O or metal–metal bond. A wider search can still find lower ones. A sputtered or ALD film isn't made so, and its structure may differ.", "known_errors": "Against PySCF's r²SCAN with all electrons in 11 small molecules, the gradients at In, Ga and Zn were on average 10 to 12% too small with the usual potentials, and 2 to 4% with semicore ones, which free the next s and p shells. With either they were about 4% too small at O, and 3% too large at H. In four cells of amorphous InGaZnO₄, semicore potentials raised In's by 10%, Ga's by 9% and Zn's by 4%. No value here is corrected for that. In five defects' cells with the usual potentials, a cutoff of 600 eV or four k-points moved an element's in r²SCAN by under 1% on average. No larger cell was tried, and no second code has repeated a film.", "lab_check": "Against seven measured couplings of Zn, Ga and O in crystalline oxides and hydroxides, r²SCAN's median miss was 20%, which misses our bar of 15%, LAK's 20% and HSE06's 18%. r²SCAN's were 20 to 26% too small at three Ga, 43% at the one Zn, and up to 17% too large at three O. With semicore potentials, which we tried afterwards, its median miss was 18%. We found none at In or H, or in a film.", "series": "Quadrupole couplings: added H atoms in amorphous In–Ga oxide (In:Ga = 1:5)", "cell": {"name": "cell 8, site 131", "atoms_with_no_defect": "In12 Ga60 O108", "side_Å": 12.98, "film's_density_g/cm³": 5.5}, "charge": "−1", "hydrogen_is": "a hydroxyl", "atoms_within_4_Å_of_the_defect_or_described_below,_by_their_numbers_in_this_cell,_xyz_in_Å": "H 180: 0.00 0.00 0.00; O 98: -0.99 -0.11 0.15; O 131: 1.49 -0.12 -0.37; Ga 37: -1.49 0.54 1.87; Ga 68: -1.58 -1.34 -1.36; Ga 55: 1.29 -0.04 -2.24; Ga 42: 1.88 -1.75 0.56; O 100: -0.07 -1.41 -2.44; O 85: 0.17 1.49 -2.40; Ga 48: 2.52 1.41 0.01; In 10: -0.41 -2.70 1.45; O 96: 1.30 2.81 0.04; O 72: -2.50 0.18 -2.03; In 9: -2.52 1.90 -0.95; O 137: -1.74 -2.81 -0.28; O 129: -0.49 1.75 2.78; O 150: -2.59 1.83 1.10; O 94: -1.66 -1.08 2.76; Ga 40: 0.53 3.16 -1.62; O 171: 2.96 1.34 1.74; O 146: 2.99 1.43 -1.74; O 117: 2.33 -2.87 -0.96; O 106: -1.19 3.51 -0.93", "about_this_form": ["Its H is bonded as at charge +1, and metals nearby trap the two further electrons. Except in Ga-rich films with no In, such forms nearly always lie over their site's form at +1 in HSE06, even with the Fermi level at the conduction edge.", "The film doesn't go back once this defect is undone, so its changes include a lasting rearrangement."], "nuclei": [{"nucleus": "²H of atom 180", "is": "a hydroxyl's H", "neighbours_(and_how_many_O_each_metal_has)": "nearest O at 1.005 and 1.54 Å; its O has Ga at 1.91 Å (4 O), Ga at 2.03 Å (5 O)", "C_Q_MHz": {"r²SCAN": 0.176, "LAK": 0.173, "HSE06": 0.176}, "η": {"r²SCAN": 0.13, "LAK": 0.13, "HSE06": 0.13}}, {"nucleus": "¹⁷O of atom 98", "is": "a hydroxyl's O", "neighbours_(and_how_many_O_each_metal_has)": "Ga at 1.91 Å (4 O), Ga at 2.03 Å (5 O); H at 1.005 Å", "from_the_defect_Å": 1.0, "in_the_perfect_film": "Ga at 1.84 Å (4 O), Ga at 1.90 Å (5 O), In at 2.15 Å (5 O)", "moved_from_there_Å": 0.69, "in_the_perfect_film_in_r²SCAN": {"C_Q_MHz": -4.78, "η": 0.98}, "C_Q_MHz": {"r²SCAN": 5.72, "LAK": 5.69, "HSE06": 5.82}, "η": {"r²SCAN": 0.32, "LAK": 0.42, "HSE06": 0.3}}, {"nucleus": "⁷¹Ga of atom 42", "is": "a metal with a share of the trapped electrons", "neighbours": "O at 1.88, 1.91 and 1.93 Å; nearest metal In at 2.63 Å", "from_the_defect_Å": 2.63, "in_the_perfect_film": "O at 1.81, 1.83, 1.83 and 1.88 Å; nearest metal Ga at 2.79 Å", "moved_from_there_Å": 0.27, "s_electrons_gained_in_r²SCAN": 0.14, "in_the_perfect_film_in_r²SCAN": {"C_Q_MHz": 17.2, "η": 0.62}, "C_Q_MHz": {"r²SCAN": -30.0, "LAK": -31.6, "HSE06": -31.3}, "η": {"r²SCAN": 0.3, "LAK": 0.29, "HSE06": 0.29}}, {"nucleus": "¹¹⁵In of atom 10", "is": "a metal with a share of the trapped electrons", "neighbours": "O at 2.11, 2.13, 2.18, 2.42 and 2.43 Å; nearest metal Ga at 2.63 Å", "from_the_defect_Å": 3.1, "in_the_perfect_film": "O at 2.05, 2.12, 2.13, 2.15 and 2.21 Å; nearest metal Ga at 3.06 Å", "moved_from_there_Å": 0.48, "s_electrons_gained_in_r²SCAN": 0.07, "in_the_perfect_film_in_r²SCAN": {"C_Q_MHz": 252, "η": 0.79}, "C_Q_MHz": {"r²SCAN": 360, "LAK": 365, "HSE06": 380}, "η": {"r²SCAN": 0.53, "LAK": 0.57, "HSE06": 0.54}}], "other_atoms_within_4_Å": {"columns": "the atom (and its neighbours), its distance from the defect in Å, C_Q in MHz in the perfect film in r²SCAN, the same here in r²SCAN, LAK and HSE06, and η here in r²SCAN", "rows": ["O 131 (Ga3) 1.54 5.56 3.25 2.98 3.42 0.53", "Ga 37 (4 O) 2.46 33.9 30.1 30.1 31.1 0.37", "Ga 68 (5 O) 2.48 13.5 -21.4 -21.6 -22.2 0.74", "Ga 55 (5 O, was 4 O) 2.58 -11.6 -16.4 -16.5 -17.0 0.26", "O 100 (Ga3) 2.82 5.70 5.61 5.27 5.84 0.47", "O 85 (InGa2) 2.83 5.42 5.58 5.22 5.80 0.42", "Ga 48 (4 O) 2.89 -26.8 -28.1 -28.2 -29.8 0.51", "O 96 (Ga3) 3.10 5.05 5.12 4.67 5.37 0.42", "O 72 (InGa2) 3.22 5.40 4.75 4.43 4.97 0.28", "In 9 (4 O) 3.30 230 -229 -227 -240 0.53", "O 137 (InGa2) 3.31 5.00 5.15 4.75 5.35 0.80", "O 129 (In2Ga) 3.32 4.32 3.81 3.61 3.94 0.62", "O 150 (InGa2) 3.36 5.03 4.89 4.62 5.03 0.31", "O 94 (In2Ga2) 3.39 -1.94 -2.78 -2.71 -2.83 0.80", "Ga 40 (4 O) 3.59 -19.3 -19.6 -19.6 -20.4 0.60", "O 171 (InGa2) 3.69 5.32 5.43 5.23 5.52 0.70", "O 146 (Ga3, was Ga2) 3.75 -5.01 -5.04 4.72 -5.23 0.99", "O 117 (Ga3) 3.82 5.33 4.34 4.04 4.51 0.89", "O 106 (InGa2) 3.82 6.16 6.03 5.73 6.18 0.13"]}, "run_times": ["r²SCAN ground state, with core levels and field gradients, in VASP, 2 runs (180 to 181 atoms): 701 to 735 s each on 16 vCPUs (AMD EPYC, Intel Xeon).", "LAK ground state, with core levels and field gradients, in VASP (181 atoms): 834 s on 16 vCPUs (Intel Xeon).", "HSE06 ground state, with core levels and field gradients, in VASP (181 atoms): 4,843 s on 16 vCPUs (Intel Xeon)."]}